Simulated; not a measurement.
{"material": "monolayer SnO on As(0001)", "family": "contacts to monolayer semiconductors", "design": {"channel": "SnO", "contact": "As", "face": null}, "system": "monolayer SnO on As(0001)", "channel": "SnO", "contact": "As", "contact_structure": "arsenic type", "contact_face": "(0001)", "method": "One unstrained sheet on a slab of the contact, relaxed in r²SCAN+rVV10 by our DFT code, with 0.1 eV of Gaussian smearing, from a structure that the learned potential PET-MAD had chosen and relaxed. The free sheet's HSE06 band edges, with spin–orbit shifts from r²SCAN in VASP, are placed by the electrostatic potential at the sheet's innermost atoms. The values are the cells' weighted mean.", "check_against_measurements": {"summary": "Against published spectra of 18 monolayers on clean conductors (such as those of Bruix et al.), hole barriers were 0.20 eV off (root mean square, and 0.64 at worst), and the change from one channel to another 0.13 eV off, while three monolayer transistors' electron barriers (Xing et al. and Liu et al.) were 0.16 to 0.63 eV under the calculated ones. The change from one contact to another is much less sure: in those spectra it was 0.23 eV off, no better than predicting no change (0.20), and in devices, mostly of thicker flakes that were calculated as one sheet, it was 0.34 eV off against 0.42, a gain that rests on one laboratory's series, with only 5 of 14 large calculated changes measured at half their size or more. One more measured contact gave no result, as its relaxation didn't settle. A later comparison, with one spectrum each of MoSSe, WSSe, PtTe₂, phosphorene, arsenene and PbI₂ (such as that of Sakano et al.), was worse: their hole barriers were 0.38 eV off (0.73 for phosphorene), and a change of channel 0.41 eV, against 0.73 for predicting none. Beyond those, only the dichalcogenides of Mo and W, PtSe₂, InSe and GaSe were compared. The other properties, the metallic compounds and most of the other contacts weren't.", "properties": {"electron barrier": {"bar": "missed, with an error of 0.23 eV in a change of contact in spectra, against 0.20 for predicting no change, though it met the bar in devices and, over all the spectra, for a change of channel", "least_change_taken_as_resolved": "0.45 eV"}, "hole barrier": {"bar": "missed, with an error of 0.23 eV in a change of contact in spectra, against 0.20 for predicting no change, though it met the bar in devices and, over all the spectra, for a change of channel", "least_change_taken_as_resolved": "0.45 eV"}}, "failed": {"a barrier's change between two contacts, against spectra": "an error in a change of 0.23 eV, against a bar of 0.40 and 0.20 for predicting no change, though it beat that against devices"}}, "limits": "This is an ideal, clean and static contact to an undoped sheet, unlike a metal that is evaporated straight onto one. The free sheet's edges are moved rigidly, which leaves out the contact's screening of the gap and the mixing of their states. Barriers read from transistors can be far lower. Only pure Fe, Co and Ni have spin, and no charge density wave is looked for, though a contact's free top layer can relax into one. The sheet can shift one thin slab's work function by up to about 0.3 eV.", "definitions": "The electron barrier is the sheet's conduction edge less the Fermi level, and the hole barrier the Fermi level less its valence edge. The spacing is between the two facing planes of atoms. The work of separation parts the two without letting either relax.", "free_sheet": {"structure": "litharge type", "lattice_A": [3.755, 3.755], "ionisation_energy_eV": 6.131, "electron_affinity_eV": 2.143}, "values": {"electron_barrier_eV": 2.018, "hole_barrier_eV": 1.971, "work_function_of_slab_underside_eV": 4.452, "vacuum_level_change_on_adding_sheet_eV": -0.258, "rigid_work_of_separation_J_per_m2": 0.223, "spacing_between_outer_planes_A": 3.538}, "cells": [{"contact_thickness": "6 planes", "contact_strains": [0.0092, -0.0011], "area_A2": 98.69, "weight": 0.5, "values": {"electron_barrier_eV": 2.008, "hole_barrier_eV": 1.981, "work_function_of_slab_underside_eV": 4.437, "vacuum_level_change_on_adding_sheet_eV": -0.253, "rigid_work_of_separation_J_per_m2": 0.22, "spacing_between_outer_planes_A": 3.547}, "largest_force_eV_per_A": 0.01, "structure_from_learned_potential": {"cell_A": [[3.755, 0.0, 0.0], [0.0, 26.284, 0.0], [0.0, 0.0, 29.271]], "symbols": ["Sn", "Sn", "O", "O", "Sn", "Sn", "O", "O", "Sn", "Sn", "O", "O", "Sn", "Sn", "O", "O", "Sn", "Sn", "O", "O", "Sn", "Sn", "O", "O", "Sn", "Sn", "O", "O", "As", "As", "As", "As", "As", "As", "As", "As", "As", "As", "As", "As", "As", "As", "As", "As", "As", "As", "As", "As", "As", "As", "As", "As", "As", "As", "As", "As", "As", "As", "As", "As", "As", "As", "As", "As", "As", "As", "As", "As", "As", "As", "As", "As", "As", "As", "As", "As"], "positions_A": [[1.902, 19.006, 22.197], [3.78, 20.919, 19.873], [1.9, 20.895, 21.056], [3.778, 19.012, 21.012], [1.901, 22.757, 22.258], [3.777, 24.591, 19.868], [1.899, 24.615, 21.044], [3.778, 22.759, 21.103], [1.9, 26.497, 22.188], [3.777, 28.387, 19.845], [1.899, 28.371, 21.024], [3.776, 26.495, 21.001], [1.901, 30.216, 22.251], [3.779, 32.098, 19.911], [1.9, 32.111, 21.097], [3.777, 30.232, 21.089], [1.902, 34.0, 22.244], [3.779, 35.881, 19.89], [1.9, 35.879, 21.07], [3.778, 33.999, 21.066], [1.903, 37.744, 22.271], [3.781, 39.648, 19.945], [1.901, 39.65, 21.134], [3.779, 37.755, 21.099], [1.903, 41.561, 22.26], [3.779, 43.401, 19.856], [1.9, 43.412, 21.035], [3.779, 41.544, 21.091], [1.884, 22.988, 16.521], [0.004, 19.629, 16.288], [1.875, 16.387, 16.09], [-0.004, 13.129, 15.962], [1.875, 9.898, 16.008], [0.0, 6.661, 16.117], [1.882, 3.375, 16.34], [0.011, 0.053, 16.471], [1.889, 25.185, 15.192], [0.006, 21.927, 15.181], [1.88, 18.633, 14.898], [-0.002, 15.351, 14.739], [1.874, 12.047, 14.656], [-0.002, 8.779, 14.728], [1.879, 5.478, 14.886], [0.007, 2.205, 15.101], [0.0, 24.094, 12.284], [1.877, 20.808, 12.284], [0.0, 17.523, 12.284], [1.877, 14.237, 12.284], [0.0, 10.952, 12.284], [1.877, 7.666, 12.284], [0.0, 4.381, 12.284], [1.877, 1.095, 12.284], [0.0, 0.0, 10.991], [1.877, 22.999, 10.991], [0.0, 19.713, 10.991], [1.877, 16.428, 10.991], [0.0, 13.142, 10.991], [1.877, 9.856, 10.991], [0.0, 6.571, 10.991], [1.877, 3.286, 10.991], [1.877, 25.189, 8.298], [0.0, 21.903, 8.298], [1.877, 18.618, 8.298], [0.0, 15.332, 8.298], [1.877, 12.047, 8.298], [0.0, 8.761, 8.298], [1.877, 5.476, 8.298], [0.0, 2.19, 8.298], [1.877, 1.095, 7.0], [0.0, 24.094, 7.0], [1.877, 20.808, 7.0], [0.0, 17.523, 7.0], [1.877, 14.237, 7.0], [0.0, 10.952, 7.0], [1.877, 7.666, 7.0], [0.0, 4.381, 7.0]]}, "structure_after_dft": {"cell_A": [[3.755, 0.0, 0.0], [0.0, 26.284, 0.0], [0.0, 0.0, 29.271]], "symbols": ["Sn", "Sn", "O", "O", "Sn", "Sn", "O", "O", "Sn", "Sn", "O", "O", "Sn", "Sn", "O", "O", "Sn", "Sn", "O", "O", "Sn", "Sn", "O", "O", "Sn", "Sn", "O", "O", "As", "As", "As", "As", "As", "As", "As", "As", "As", "As", "As", "As", "As", "As", "As", "As", "As", "As", "As", "As", "As", "As", "As", "As", "As", "As", "As", "As", "As", "As", "As", "As", "As", "As", "As", "As", "As", "As", "As", "As", "As", "As", "As", "As", "As", "As", "As", "As"], "positions_A": [[1.904, 19.036, 21.875], [3.781, 20.916, 19.529], [1.904, 20.907, 20.704], [3.781, 19.026, 20.69], [1.904, 22.788, 21.872], [3.781, 24.6, 19.465], [1.903, 24.623, 20.627], [3.781, 22.774, 20.715], [1.903, 26.494, 21.792], [3.78, 28.412, 19.483], [1.903, 28.376, 20.652], [3.78, 26.498, 20.602], [1.904, 30.193, 21.927], [3.782, 32.114, 19.631], [1.904, 32.11, 20.811], [3.781, 30.227, 20.765], [1.904, 33.995, 21.974], [3.78, 35.89, 19.635], [1.903, 35.884, 20.809], [3.781, 33.999, 20.794], [1.904, 37.752, 22.011], [3.782, 39.654, 19.691], [1.904, 39.661, 20.876], [3.781, 37.762, 20.836], [1.904, 41.585, 21.982], [3.78, 43.4, 19.565], [1.903, 43.425, 20.735], [3.781, 41.558, 20.812], [1.878, 22.971, 16.167], [-0.001, 19.661, 16.026], [1.878, 16.404, 15.969], [-0.001, 13.144, 15.902], [1.878, 9.896, 15.933], [-0.001, 6.655, 15.97], [1.878, 3.345, 16.081], [-0.001, 0.056, 16.147], [1.877, 25.192, 14.89], [0.0, 21.908, 14.84], [1.877, 18.603, 14.703], [0.001, 15.34, 14.655], [1.877, 12.057, 14.613], [0.0, 8.805, 14.642], [1.877, 5.508, 14.725], [0.001, 2.225, 14.807], [0.0, 24.094, 12.441], [1.877, 20.808, 12.441], [0.0, 17.523, 12.441], [1.877, 14.237, 12.441], [0.0, 10.952, 12.441], [1.877, 7.666, 12.441], [0.0, 4.381, 12.441], [1.877, 1.095, 12.441], [0.0, 0.0, 11.169], [1.877, 22.999, 11.169], [0.0, 19.713, 11.169], [1.877, 16.428, 11.169], [0.0, 13.142, 11.169], [1.877, 9.856, 11.169], [0.0, 6.571, 11.169], [1.877, 3.286, 11.169], [1.877, 25.189, 8.886], [0.0, 21.903, 8.886], [1.877, 18.618, 8.886], [0.0, 15.332, 8.886], [1.877, 12.047, 8.886], [0.0, 8.761, 8.886], [1.877, 5.476, 8.886], [0.0, 2.19, 8.886], [1.877, 1.095, 7.597], [0.0, 24.094, 7.597], [1.877, 20.808, 7.597], [0.0, 17.523, 7.597], [1.877, 14.237, 7.597], [0.0, 10.952, 7.597], [1.877, 7.666, 7.597], [0.0, 4.381, 7.597]]}}, {"contact_thickness": "8 planes", "contact_strains": [0.0092, -0.0011], "area_A2": 98.69, "weight": 0.5, "values": {"electron_barrier_eV": 2.028, "hole_barrier_eV": 1.961, "work_function_of_slab_underside_eV": 4.468, "vacuum_level_change_on_adding_sheet_eV": -0.263, "rigid_work_of_separation_J_per_m2": 0.225, "spacing_between_outer_planes_A": 3.529}, "largest_force_eV_per_A": 0.01, "structure_from_learned_potential": {"cell_A": [[3.755, 0.0, 0.0], [0.0, 26.284, 0.0], [0.0, 0.0, 33.361]], "symbols": ["Sn", "Sn", "O", "O", "Sn", "Sn", "O", "O", "Sn", "Sn", "O", "O", "Sn", "Sn", "O", "O", "Sn", "Sn", "O", "O", "Sn", "Sn", "O", "O", "Sn", "Sn", "O", "O", "As", "As", "As", "As", "As", "As", "As", "As", "As", "As", "As", "As", "As", "As", "As", "As", "As", "As", "As", "As", "As", "As", "As", "As", "As", "As", "As", "As", "As", "As", "As", "As", "As", "As", "As", "As", "As", "As", "As", "As", "As", "As", "As", "As", "As", "As", "As", "As", "As", "As", "As", "As", "As", "As", "As", "As", "As", "As", "As", "As", "As", "As", "As", "As"], "positions_A": [[3.758, 25.968, 26.334], [5.635, 27.802, 23.943], [3.756, 27.825, 25.12], [5.634, 25.968, 25.177], [3.758, 29.706, 26.268], [5.635, 31.608, 23.938], [3.756, 31.586, 25.117], [5.634, 29.707, 25.078], [3.758, 33.429, 26.349], [5.636, 35.305, 24.004], [3.756, 35.319, 25.189], [5.634, 33.446, 25.19], [3.759, 37.204, 26.339], [5.635, 39.082, 23.982], [3.757, 39.081, 25.161], [5.635, 37.203, 25.162], [3.759, 40.946, 26.361], [5.636, 42.851, 24.036], [3.757, 42.852, 25.224], [5.635, 40.957, 25.188], [3.759, 44.761, 26.354], [5.635, 46.609, 23.958], [3.757, 46.619, 25.138], [5.635, 44.747, 25.185], [3.758, 48.502, 26.296], [5.635, 50.404, 23.96], [3.756, 50.386, 25.142], [5.634, 48.504, 25.114], [1.878, 22.908, 20.331], [-0.003, 19.673, 20.164], [1.875, 16.425, 20.048], [-0.004, 13.191, 20.103], [1.877, 9.951, 20.223], [0.0, 6.658, 20.448], [1.881, 3.331, 20.571], [0.002, -0.026, 20.589], [1.879, 25.211, 19.239], [-0.001, 21.906, 18.949], [1.875, 18.637, 18.816], [-0.003, 15.338, 18.747], [1.874, 12.067, 18.829], [0.0, 8.764, 18.997], [1.879, 5.49, 19.208], [0.004, 2.186, 19.286], [0.0, 24.094, 16.367], [1.877, 20.808, 16.367], [0.0, 17.523, 16.367], [1.877, 14.237, 16.367], [0.0, 10.952, 16.367], [1.877, 7.666, 16.367], [0.0, 4.381, 16.367], [1.877, 1.095, 16.367], [0.0, 0.0, 15.071], [1.877, 22.999, 15.071], [0.0, 19.713, 15.071], [1.877, 16.428, 15.071], [0.0, 13.142, 15.071], [1.877, 9.856, 15.071], [0.0, 6.571, 15.071], [1.877, 3.286, 15.071], [1.877, 25.189, 12.325], [0.0, 21.903, 12.325], [1.877, 18.618, 12.325], [0.0, 15.332, 12.325], [1.877, 12.047, 12.325], [0.0, 8.761, 12.325], [1.877, 5.476, 12.325], [0.0, 2.19, 12.325], [1.877, 1.095, 11.03], [0.0, 24.094, 11.03], [1.877, 20.808, 11.03], [0.0, 17.523, 11.03], [1.877, 14.237, 11.03], [0.0, 10.952, 11.03], [1.877, 7.666, 11.03], [0.0, 4.381, 11.03], [0.0, 0.0, 8.299], [1.877, 22.999, 8.299], [0.0, 19.713, 8.299], [1.877, 16.428, 8.299], [0.0, 13.142, 8.299], [1.877, 9.856, 8.299], [0.0, 6.571, 8.299], [1.877, 3.286, 8.299], [0.0, 2.19, 7.0], [1.877, 25.189, 7.0], [0.0, 21.903, 7.0], [1.877, 18.618, 7.0], [0.0, 15.332, 7.0], [1.877, 12.047, 7.0], [0.0, 8.761, 7.0], [1.877, 5.476, 7.0]]}, "structure_after_dft": {"cell_A": [[3.755, 0.0, 0.0], [0.0, 26.284, 0.0], [0.0, 0.0, 33.361]], "symbols": ["Sn", "Sn", "O", "O", "Sn", "Sn", "O", "O", "Sn", "Sn", "O", "O", "Sn", "Sn", "O", "O", "Sn", "Sn", "O", "O", "Sn", "Sn", "O", "O", "Sn", "Sn", "O", "O", "As", "As", "As", "As", "As", "As", "As", "As", "As", "As", "As", "As", "As", "As", "As", "As", "As", "As", "As", "As", "As", "As", "As", "As", "As", "As", "As", "As", "As", "As", "As", "As", "As", "As", "As", "As", "As", "As", "As", "As", "As", "As", "As", "As", "As", "As", "As", "As", "As", "As", "As", "As", "As", "As", "As", "As", "As", "As", "As", "As", "As", "As", "As", "As"], "positions_A": [[3.76, 26.011, 25.74], [5.638, 27.812, 23.322], [3.76, 27.838, 24.483], [5.638, 25.991, 24.583], [3.76, 29.71, 25.646], [5.638, 31.626, 23.337], [3.76, 31.589, 24.506], [5.638, 29.712, 24.458], [3.76, 33.405, 25.781], [5.638, 35.318, 23.478], [3.76, 35.317, 24.658], [5.638, 33.437, 24.622], [3.76, 37.2, 25.82], [5.638, 39.101, 23.488], [3.76, 39.09, 24.661], [5.638, 37.205, 24.639], [3.761, 40.95, 25.875], [5.638, 42.865, 23.567], [3.761, 42.868, 24.753], [5.638, 40.966, 24.701], [3.761, 44.79, 25.865], [5.638, 46.612, 23.454], [3.76, 46.637, 24.625], [5.638, 44.766, 24.694], [3.761, 48.534, 25.762], [5.638, 50.41, 23.411], [3.761, 50.405, 24.586], [5.638, 48.523, 24.577], [1.877, 22.945, 19.898], [0.0, 19.693, 19.844], [1.877, 16.438, 19.783], [0.0, 13.188, 19.822], [1.877, 9.953, 19.868], [0.0, 6.629, 19.98], [1.877, 3.336, 20.029], [-0.0, -0.035, 20.039], [1.877, 25.188, 18.713], [-0.0, 21.888, 18.576], [1.878, 18.629, 18.533], [-0.0, 15.347, 18.5], [1.878, 12.098, 18.533], [-0.0, 8.8, 18.629], [1.878, 5.514, 18.703], [-0.0, 2.191, 18.77], [0.0, 24.094, 16.327], [1.877, 20.808, 16.327], [0.0, 17.523, 16.327], [1.877, 14.237, 16.327], [0.0, 10.952, 16.327], [1.877, 7.666, 16.327], [0.0, 4.381, 16.327], [1.877, 1.095, 16.327], [0.0, 0.0, 15.056], [1.877, 22.999, 15.056], [0.0, 19.713, 15.056], [1.877, 16.428, 15.056], [0.0, 13.142, 15.056], [1.877, 9.856, 15.056], [0.0, 6.571, 15.056], [1.877, 3.286, 15.056], [1.877, 25.189, 12.769], [0.0, 21.903, 12.769], [1.877, 18.618, 12.769], [0.0, 15.332, 12.769], [1.877, 12.047, 12.769], [0.0, 8.761, 12.769], [1.877, 5.476, 12.769], [0.0, 2.19, 12.769], [1.877, 1.095, 11.499], [0.0, 24.094, 11.499], [1.877, 20.808, 11.499], [0.0, 17.523, 11.499], [1.877, 14.237, 11.499], [0.0, 10.952, 11.499], [1.877, 7.666, 11.499], [0.0, 4.381, 11.499], [0.0, 0.0, 9.222], [1.877, 22.999, 9.222], [0.0, 19.713, 9.222], [1.877, 16.428, 9.222], [0.0, 13.142, 9.222], [1.877, 9.856, 9.222], [0.0, 6.571, 9.222], [1.877, 3.286, 9.222], [0.0, 2.19, 7.934], [1.877, 25.189, 7.934], [0.0, 21.903, 7.934], [1.877, 18.618, 7.934], [0.0, 15.332, 7.934], [1.877, 12.047, 7.934], [0.0, 8.761, 7.934], [1.877, 5.476, 7.934]]}}], "run_times": ["starting structure from the learned potential PET-MAD, 2 runs (76 to 92 atoms): 68 to 84 s each on 16 vCPUs (AMD EPYC).", "r²SCAN+rVV10 relaxation in our DFT code, 2 runs (76 to 92 atoms): 2,490 to 4,237 s each on 16 vCPUs (AMD EPYC, Intel Xeon).", "r²SCAN+rVV10 single point in our DFT code, 2 runs (76 to 92 atoms): 174 to 227 s each on 60 vCPUs (AMD EPYC, Intel Xeon).", "r²SCAN+rVV10 single points on the whole and its two parts in our DFT code, 2 runs (76 to 92 atoms): 494 to 502 s each on 16 vCPUs (AMD EPYC, Intel Xeon)."]}